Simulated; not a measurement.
{"formula": "Ac2H4Se", "space_group": "R-3m", "property": "relaxed structure and formation energy", "method": {"name": "r²SCAN", "program": "dft", "known_error": "On compounds other than oxides and halides in our tests, it missed measured formation enthalpies by 0.06 eV per atom and volumes by 1.6% on average."}, "notes": ["The values with spin–orbit coupling rest on a further run, with no atom moved. All the others leave it out.", "The hull is built from a list of measured and predicted phases of these elements, in the same method. Most of those were relaxed by a learned potential and then loosely by DFT, which in a few left the potential's cell as it was.", "The formation energy leaves out zero-point energy, which matters with so much hydrogen.", "A label such as H1 counts that element's sites, in the structure's order.", "The formation energy is relative to fcc Ac, H₂ molecules and trigonal Se.", "Our list of phases has no other structure of this formula, so none was compared.", "Actinium has no stable isotope, so this crystal is radioactive.", "The gap in r²SCAN is typically 20 to 30% too narrow, by our tests."], "structure": {"cell": {"a": 4.235, "c": 23.565}, "sites": [["Ac", "6c", 0, 0, 0.2435], ["H", "6c", 0, 0, 0.1362], ["H", "6c", 0, 0, 0.4326], ["Se", "3a", 0, 0, 0]], "relaxed_in": "r²SCAN", "before_relaxation": {"source": "a calculated one from the Alexandria database", "space_group": "R-3m", "cell": {"a": 4.219, "c": 23.429}, "sites": [["Ac", "6c", 0, 0, 0.2435], ["H", "6c", 0, 0, 0.1357], ["H", "6c", 0, 0, 0.4329], ["Se", "3a", 0, 0, 0]]}}, "values": {"formation_energy_eV_per_atom": -1.157, "energy_above_hull_meV_per_atom": 0, "cohesive_energy_eV_per_atom": 3.86, "band_gap_eV": 3.18, "gap_is_direct": false, "least_direct_gap_eV": 3.19, "density_g_per_cm3": 7.31, "volume_Å3_per_atom": 17.43, "magnetic_order": "none", "formation_energy_with_spin_orbit_eV_per_atom": -1.155, "band_gap_with_spin_orbit_eV": 3.19, "least_direct_gap_with_spin_orbit_eV": 3.19, "dimensions_of_bonding": 3, "is_polar": false, "nearest_neighbours_Å": {"Ac–H": 2.46, "H–Se": 3.21}, "neighbours": {"Ac": "7 H (3 at 2.46, 1 at 2.53 and 3 at 2.68 Å) and 3 Se at 3.23 Å", "H1": "4 Ac (1 at 2.53 and 3 at 2.68 Å)", "H2": "3 Ac at 2.46 Å", "Se": "2 H at 3.21 Å and 6 Ac at 3.23 Å"}, "lowest_mixture_of_other_formulas": [{"formula": "AcH3", "space_group": "Fm-3m", "share_of_atoms": 0.571, "formation_energy_eV_per_atom": -0.675, "structure_is_from": "the Materials Project"}, {"formula": "AcHSe", "space_group": "P6_3/mmc", "share_of_atoms": 0.429, "formation_energy_eV_per_atom": -1.763, "structure_is_by_analogy": true}], "energy_above_that_mixture_meV_per_atom": -16}, "notes_on_the_results": {"notes": ["DFT reaches this structure both by itself and after a learned potential has taken the relaxation's first steps. No distortion of lower symmetry was looked for, except any that an order of spins or orbitals brings, so the crystal may be unstable against one.", "Through its 7 H and 3 Se, Ac shares faces with 6 Ac, edges with 6 Ac, and corners with 3 Ac.", "No moments survive from a start with parallel spins.", "The band gap is indirect, from Γ to a point near k = (0.29, 0.36, 1). The least direct gap lies at Γ. Here k is in the reciprocal axes of the conventional cell."]}, "run_times": {"relaxation_and_ground_state": ["The learned potential PET-MAD, first guess at the structure, which DFT may not use (7 atoms): 11 s on 4 vCPUs (Intel Xeon).", "r²SCAN single point, 4 runs (7 atoms): from 4 s (50 k-points) to 14 s (81 k-points, spin-polarised) on 4 vCPUs, summing to 39 s.", "r²SCAN relaxation, 2 runs (7 atoms, 6 steps): 19 s (50 k-points) and 22 s (81 k-points) on 4 vCPUs (Intel Xeon).", "r²SCAN single point with band energies, 3 runs (7 atoms, 81 k-points): from 5 s (bands at 8 k-points) to 19 s (bands at 69 k-points) on 4 vCPUs, summing to 30 s.", "r²SCAN+SOC single point with band energies (7 atoms, 50 k-points, bands at 9 k-points): 19 s on 4 vCPUs (Intel Xeon).", "Together these used 9.3 vCPU-minutes."]}}